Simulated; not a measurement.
{"formula": "Bi4AuTe7", "space_group": "P-3m1", "property": "Mössbauer parameters", "of": {"nucleus": "197Au"}, "method": {"name": "r²SCAN+rVV10", "program": "dft", "known_error": "Those of linear gold(I) were 11 to 38% too small, and those of square-planar gold(III) up to 1.9 mm/s off, most of all where the measured one is near zero."}, "notes": ["Spin–orbit coupling is left out, which can move the gradients at and beside Bi, Au and Te. In our tests it moved some heavy elements' by next to nothing, and Bi's in Bi₂Se₃ by over half."], "structure": {"cell": {"a": 4.348, "c": 23.985}, "sites": [["Bi", "2d", "1/3", "2/3", 0.146], ["Bi", "2d", "1/3", "2/3", 0.414], ["Au", "1a", 0, 0, 0], ["Te", "1b", 0, 0, 0.5], ["Te", "2c", 0, 0, 0.2193], ["Te", "2d", "1/3", "2/3", 0.6586], ["Te", "2d", "1/3", "2/3", 0.9377]], "relaxed_in": "r²SCAN+rVV10", "starting_structure": "a calculated one from the Alexandria database"}, "values": {"sites": {"Au": {"isomer_shift_mm_per_s": null, "quadrupole_splitting_mm_per_s": 0.35, "Vzz_1e21_V_per_m2": 3.27, "asymmetry": 0, "Vzz_axis": "along c"}}}, "ground_state": {"method": "r²SCAN+rVV10", "program": "dft", "energy_above_hull_meV_per_atom": 55, "magnetic_order": "none"}, "notes_on_the_results": {"notes": ["The parameters are for atoms at rest. Velocities are for the γ ray of 77.3 keV. The splitting has the sign of eQVzz, for the ground level's tabulated quadrupole moment Q of +547 mb (Stone, IAEA, INDC(NDS)-0833, 2021).", "At Au the isomer shift comes out as −0.86 mm/s.", "By Löwdin's projections in the DFT code, Au's d orbitals hold 9.71 electrons, and dxy + dx²−y² − (dxz + dyz)/2 − dz² is −0.03, with z along the axis of Vzz. These counts move charge from anions to cations, so they compare only between sites with like neighbours, and to about 0.03 electron. A positive imbalance makes Vzz more positive, but uneven p orbitals, which aren't counted, often outweigh it.", "The isomer shift is against a source in Pt, from the density at the nucleus by a straight line that is fitted to the measured shifts of 12 sites. It misses those by nearly a fifth of their range, so the shift isn't given as a value.", "The remaining notes are on the crystal's structure and ground state.", "The ground state's Fermi level lies about 0.1 eV below a gap of about 0.6 eV, with 1 hole between them for every 12 atoms."]}, "run_times": {"this_property": ["r²SCAN+rVV10 single point with electric field gradients (12 atoms, 576 k-points): 64 s on 4 vCPUs (Intel Xeon).", "r²SCAN+rVV10 single point with electric field gradients on a coarser k-mesh as a check (12 atoms, 288 k-points): 88 s on 4 vCPUs (Intel Xeon).", "r²SCAN+rVV10 single point (12 atoms, 288 k-points): 17 s on 16 vCPUs (AMD EPYC).", "Together these used 15 vCPU-minutes."]}}